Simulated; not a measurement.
{"formula": "BaY2O4", "space_group": "Pnma", "property": "point defect", "of": {"defect": "Y on Ba's site"}, "method": {"name": "r²SCAN supercell at one k-point, searched from several starting structures in PBEsol, corrected for its size, and set against HSE06's band edges", "program": "VASP 6.6.1, with our DFT code for the band edges and the permittivity, and pydefect 0.10.1 for the correction"}, "notes": ["Charges from +1 to −1 were calculated, in a supercell of 84 atoms whose images lie 10.4 Å apart. There, at one mean-value k-point, away from Γ, VASP relaxed 18 defect structures with PBEsol, and then, with r²SCAN, the best at each charge that the defect held. A relaxation stops, often at its first step in the second functional, once it is predicted to gain under 4 meV more in the first or 8 meV in the second, and that gain is counted. One that runs out of steps may have up to 50 meV left. The size correction (after Kumagai and Oba) uses a static permittivity of 17.5 to 18.7 by axis.", "Only the nearest neighbours are listed, so longer bonds may be left out.", "The remaining notes are on the crystal's structure and ground state.", "The gap in r²SCAN is typically 20 to 30% too narrow, by our tests."], "caution": "Some of these results are doubtful; see the notes after them.", "structure": {"cell": {"a": 10.412, "b": 3.455, "c": 12.127}, "sites": [["Ba", "4c", 0.2468, 0.25, 0.1491], ["Y", "4c", 0.0735, 0.25, 0.3889], ["Y", "4c", 0.078, 0.25, 0.8911], ["O", "4c", 0.0709, 0.25, 0.5742], ["O", "4c", 0.2906, 0.25, 0.8405], ["O", "4c", 0.384, 0.25, 0.5183], ["O", "4c", 0.4813, 0.25, 0.283]], "relaxed_in": "r²SCAN", "starting_structure": "a calculated one from the Materials Project"}, "values": {"stable_charges": null, "transition_levels": null}, "ground_state": {"method": "r²SCAN", "program": "our DFT code", "energy_above_hull_meV_per_atom": 0, "magnetic_order": "none"}, "notes_on_the_results": {"notes": ["The band edges are HSE06's, by our DFT code, 4.8 eV apart. Aligned by the mean electrostatic potential, HSE06's valence-band top lies 0.76 eV below r²SCAN's, and its conduction-band bottom 0.27 eV above r²SCAN's, whose gap is 3.81 eV with the supercell's settings. Unless it is said below, a deep level stays put while those edges move, so its depth changes by that edge's shift.", "The defect's levels aren't settled, since at a charge of 0 a run didn't finish or didn't settle.", "The study goes on without counting those runs of the defect, so none of the numbers below is settled. As the Fermi level rises through the gap, the defect's charge goes from +1 to 0. (+1/0) lies 4.62 eV above the valence-band top and 0.22 eV below the conduction-band bottom: its electron traps itself on a single Y (one with 7 O neighbours). That comes from the closed shell's own orbital, counted from the band edge, which avoids the self-interaction that spreads such a carrier. This level moves with that edge, so HSE06's shift is no part of its depth. In our tests an electron that spreads this far over its neighbours came out up to 1 eV deeper than in HSE06, where that charge often wasn't stable.", "At a charge of +1, it has 5 O at 2.24 to 2.42 Å, where Ba had 8 O at 2.71 to 2.93 Å (of which 3 O are now 3.16 to 3.43 Å away), and lies 0.4 Å off the site. At a charge of 0 the defect has the trapped electron. 51% of its orbital is on one Y, with 16% in all on two Ba nearby. The Y's 7 bonds to O, of 2.24 to 3.17 Å, change by between −0.28 and +0.25 Å. The Y moves 0.28 Å relative to those neighbours.", "Formation energy, not settled: −0.47 eV with the Fermi level in mid-gap (−2.88 eV at the valence-band top and 1.74 eV at the conduction-band bottom), under the conditions of growth that favour the defect most, with chemical potentials, counted from the elements at 0 K, of −1.07 eV for Y and 0.00 eV for Ba, in equilibrium with elemental Ba and solid Y₂O₃ from the Materials Project. Under the conditions that favour it least, it costs 2.65 eV more. Where the energy is below zero, the defect would form until it had moved the Fermi level.", "At a charge of 0 the defect can capture a hole from the valence-band top, which frees 4.62 eV. Its luminescence isn't settled, since its levels aren't, so these numbers are only for information. The atoms then move, by 3.2 amu^½ Å in mass-weighted distance, and give 0.71 eV to phonons, so the emission peaks at 3.91 eV. Of that relaxation, 0.32 eV is the correction for the cell's size, mostly for the ions' polarisation beyond it. The motion and its forces are only those within the cell. By the forces that set off that motion, the phonons' mean energy is 50 meV, and so the Huang–Rhys factor is 14. That makes the band 0.44 eV wide at half its height in the cold, and 0.51 eV at 300 K. The two states' parabolas cross 5.4 eV up, which is the classical barrier to capture without light. Any error in HSE06's gap passes into these energies.", "At a charge of 0 at least one starting structure didn't settle, or rearranged the whole cell, and is left out. At a charge of −1 the extra electrons spread widely from each of the search's usual starting structures that settled in PBEsol, whose conduction band lies too low. So four distorted starting structures were relaxed again at a k-point where that band lies 0.87 eV higher. None gave a settled structure with those electrons localised in the gap. A DX centre isn't ruled out.", "The remaining notes are on the crystal's structure and ground state.", "Learned potentials relaxed some other structures of this formula and put them higher, and DFT didn't calculate them, so one may still be lower."], "on_the_method": {"known_error": "This sort of defect wasn't checked systematically, but donors' levels deeper than 0.1 eV were 0.4 eV from measured ones on average, and anion vacancies' 0.6 eV; formation energies were 0.5 eV off for Schottky and Frenkel pairs, nearly all in halides, and a like calculation of neutral oxygen vacancies was 0.8 eV off."}}, "run_times": {"this_property": ["Our DFT code, r²SCAN single point (28 atoms, 24 k-points): 22 s on 4 vCPUs (Intel Xeon 6975P-C).", "Our DFT code, HSE06 single point with band energies (28 atoms, 12 k-points, bands at 4 k-points): 2.0 min on 16 vCPUs (AMD EPYC).", "Our DFT code, r²SCAN single point with band energies (28 atoms, 48 k-points, bands at 4 k-points): 22 s on 4 vCPUs (Intel Xeon 6975P-C).", "Our DFT code, r²SCAN DFPT Γ-point phonons, permittivity and Born charges with their ground state (28 atoms, 24 k-points, further k-points of its own for the field's response): 56 s on 16 vCPUs (AMD EPYC).", "pydefect, finite-size charge corrections, 21 runs: 2 to 5 s each on 4 vCPUs, summing to 64 s.", "Its runs, timed or not, include those on the perfect crystal, and any on an element, but not those behind its hull of competing phases."]}}